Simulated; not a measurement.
{"formula": "Cs3P6N11", "space_group": "P4_132", "property": "phonon spectrum", "method": {"name": "harmonic phonons by finite displacements in r²SCAN", "program": "The DFT code for the forces and phonopy 4.13 for the interpolation, with our own scripts for the force constants and sums", "known_error": "In our tests of r²SCAN on insulators without moments, the highest optical frequency at Γ, without any longitudinal shift, was typically 1.3% from the measured one (91 crystals) and the entropy at 298 K 1.2% (62), with nine in ten within about 6 and 4%, but one soft polar mode was 30% too low."}, "notes": ["The force constants are from frozen waves at 4 distinct wavevectors, on a superlattice that is at least 21 Å across.", "The LO–TO splitting is from Born charges and ε∞ found by perturbation theory with r²SCAN.", "The sums over the modes are given whether or not the crystal survives to each temperature, and leave out anharmonicity and thermal expansion.", "An instability between the calculated wavevectors could be missed, as could a weak one to a uniform strain.", "The Debye temperature is that of a Debye spectrum with the same mean frequency, and can lie far from the usual one, which rests on the sound waves.", "The dispersion's lines are in the reciprocal axes of the conventional cell, and run from Γ up to the wave that doubles the primitive cell. A point with * is interpolated, which is least sure for the lowest branches, and can make a real mode imaginary. At ζ = 0 the longitudinal modes have their shift for that direction. Only the lowest and the highest modes are listed, and … stands for the rest.", "The remaining notes are on the crystal's structure and ground state.", "The gap in r²SCAN is typically 20 to 30% too narrow, by our tests."], "values": {"has_imaginary_modes": false, "highest_frequency_cm-1": 1240, "optical_frequencies_at_gamma_cm-1": [42, 42, 44, 44, 44, 47, 47, 47, 53, 60, 60, 60, 64, 66, 66, 66, 69, 69, 78, 78, 78, 79, 79, 79, 81, 81, 81, 81, 81, 82, 84, 84, 84, 103, 103, 103, 117, 143, 143, 143, 143, 143, 144, 171, 171, 171, 191, 191, 191, 217, 217, 219, 219, 219, 231, 231, 231, 235, 235, 265, 265, 265, 270, 270, 270, 271, 302, 302, 306, 317, 317, 317, 337, 337, 337, 343, 343, 350, 350, 350, 360, 360, 360, 365, 365, 365, 369, 369, 369, 370, 370, 370, 380, 400, 400, 400, 404, 404, 404, 412, 412, 417, 429, 429, 429, 444, 444, 444, 446, 446, 446, 459, 459, 459, 464, 464, 467, 469, 469, 469, 500, 500, 500, 500, 506, 506, 514, 528, 528, 528, 557, 557, 557, 567, 567, 567, 572, 574, 574, 574, 578, 578, 591, 591, 591, 636, 636, 636, 699, 699, 706, 721, 721, 721, 743, 743, 743, 751, 751, 751, 779, 779, 779, 792, 792, 792, 805, 814, 820, 820, 824, 824, 824, 853, 853, 857, 857, 857, 865, 865, 865, 872, 872, 872, 875, 891, 891, 891, 895, 895, 921, 921, 921, 923, 923, 923, 928, 928, 939, 939, 939, 994, 1005, 1005, 1005, 1006, 1006, 1006, 1062, 1062, 1062, 1063, 1063, 1087, 1087, 1090, 1090, 1090, 1094, 1172, 1172, 1172, 1175, 1175, 1175, 1190, 1191, 1191, 1205, 1205, 1205, 1215, 1215, 1215, 1239, 1239, 1239], "frequencies_at_zone_boundary_cm-1": {"X": [40, 40, 41, 41, 44, 44, 45, 45, 53, 53, 56, 56, 61, 61, 63, 63, 64, 64, 65, 65, 74, 74, 74, 74, 79, 79, 79, 79, 80, 80, 81, 81, 83, 83, 85, 85, 109, 109, 120, 120, 121, 121, 145, 145, 161, 161, 169, 169, 191, 191, 198, 198, 200, 200, 229, 229, 233, 233, 239, 239, 240, 240, 256, 256, 260, 260, 279, 279, 290, 290, 295, 295, 313, 313, 328, 328, 328, 328, 341, 341, 343, 343, 351, 351, 352, 352, 363, 363, 368, 368, 371, 371, 377, 377, 383, 383, 390, 390, 404, 404, 412, 412, 421, 421, 425, 425, 427, 427, 436, 436, 447, 447, 448, 448, 454, 454, 461, 461, 465, 465, 469, 469, 486, 486, 495, 495, 514, 514, 514, 514, 520, 520, 541, 541, 564, 564, 564, 564, 572, 572, 575, 575, 577, 577, 579, 579, 604, 604, 621, 621, 679, 679, 702, 702, 712, 712, 726, 726, 755, 755, 760, 760, 773, 773, 787, 787, 791, 791, 798, 798, 807, 807, 821, 821, 830, 830, 848, 848, 849, 849, 863, 863, 866, 866, 873, 873, 875, 875, 892, 892, 893, 893, 919, 919, 921, 921, 923, 923, 933, 933, 935, 935, 936, 936, 997, 997, 1004, 1004, 1015, 1015, 1020, 1020, 1063, 1063, 1063, 1063, 1088, 1088, 1091, 1091, 1147, 1147, 1168, 1168, 1174, 1174, 1181, 1181, 1192, 1192, 1196, 1196, 1201, 1201, 1221, 1221, 1231, 1231, 1236, 1236], "M": [42, 42, 42, 42, 44, 44, 46, 46, 51, 51, 53, 53, 61, 61, 62, 62, 64, 64, 67, 67, 74, 74, 76, 76, 79, 79, 80, 80, 81, 81, 81, 81, 84, 84, 86, 86, 107, 107, 108, 108, 147, 147, 156, 156, 165, 165, 180, 180, 183, 183, 193, 193, 213, 213, 215, 215, 237, 237, 244, 244, 249, 249, 253, 253, 268, 268, 274, 274, 285, 285, 297, 297, 302, 302, 319, 319, 335, 335, 338, 338, 342, 342, 349, 349, 349, 349, 358, 358, 358, 358, 376, 376, 380, 380, 388, 388, 390, 390, 399, 399, 418, 418, 423, 423, 424, 424, 428, 428, 435, 435, 446, 446, 448, 448, 451, 451, 456, 456, 464, 464, 478, 478, 488, 488, 499, 499, 499, 499, 521, 521, 522, 522, 539, 539, 557, 557, 564, 564, 568, 568, 574, 574, 575, 575, 587, 587, 600, 600, 633, 633, 672, 672, 704, 704, 714, 714, 722, 722, 747, 747, 776, 776, 783, 783, 786, 786, 797, 797, 798, 798, 803, 803, 807, 807, 824, 824, 850, 850, 856, 856, 860, 860, 860, 860, 872, 872, 880, 880, 890, 890, 893, 893, 915, 915, 926, 926, 926, 926, 927, 927, 935, 935, 938, 938, 997, 997, 1002, 1002, 1021, 1021, 1022, 1022, 1032, 1032, 1063, 1063, 1090, 1090, 1139, 1139, 1141, 1141, 1162, 1162, 1174, 1174, 1179, 1179, 1191, 1191, 1198, 1198, 1209, 1209, 1216, 1216, 1228, 1228, 1229, 1229], "R": [43, 43, 43, 43, 45, 45, 45, 45, 60, 60, 60, 60, 62, 62, 62, 62, 68, 68, 68, 68, 69, 69, 69, 69, 80, 80, 80, 80, 82, 82, 82, 82, 86, 86, 86, 86, 123, 123, 123, 123, 130, 130, 130, 130, 175, 175, 175, 175, 205, 205, 205, 205, 223, 223, 223, 223, 239, 239, 239, 239, 258, 258, 258, 258, 259, 259, 259, 259, 291, 291, 291, 291, 308, 308, 308, 308, 336, 336, 336, 336, 337, 337, 337, 337, 356, 356, 356, 356, 358, 358, 358, 358, 389, 389, 389, 389, 407, 407, 407, 407, 417, 417, 417, 417, 418, 418, 418, 418, 442, 442, 442, 442, 450, 450, 450, 450, 462, 462, 462, 462, 477, 477, 477, 477, 508, 508, 508, 508, 518, 518, 518, 518, 547, 547, 547, 547, 564, 564, 564, 564, 577, 577, 577, 577, 590, 590, 590, 590, 660, 660, 660, 660, 698, 698, 698, 698, 748, 748, 748, 748, 777, 777, 777, 777, 790, 790, 790, 790, 800, 800, 800, 800, 815, 815, 815, 815, 851, 851, 851, 851, 862, 862, 862, 862, 876, 876, 876, 876, 891, 891, 891, 891, 916, 916, 916, 916, 932, 932, 932, 932, 935, 935, 935, 935, 999, 999, 999, 999, 1023, 1023, 1023, 1023, 1034, 1034, 1034, 1034, 1138, 1138, 1138, 1138, 1147, 1147, 1147, 1147, 1174, 1174, 1174, 1174, 1204, 1204, 1204, 1204, 1206, 1206, 1206, 1206, 1224, 1224, 1224, 1224]}, "dispersion_cm-1": {"(ζ, 0, 0)": {"ζ = 0": [0, 0, 0, 42, 42, 44, 44, 44, 47, 47, 49, 53, 60, 60, 60, 64, 66, 66, 67, 69, 69, 78, 78, 78, 79, 79, 79, 81, 81, 81, 81, 81, "…", 1191, 1191, 1205, 1205, 1205, 1215, 1215, 1230, 1239, 1239, 1239], "ζ = 1/4*": [27, 29, 39, 42, 42, 44, 44, 44, 48, 48, 51, 55, 59, 60, 62, "…", 1223, 1231, 1233, 1237, 1239], "ζ = 1/2": [40, 40, 41, 41, 44, 44, 45, 45, 53, 53, 56, 56, 61, 61, 63, 63, 64, 64, 65, 65, 74, 74, 74, 74, 79, 79, 79, 79, 80, 80, 81, 81, "…", 1196, 1196, 1201, 1201, 1221, 1221, 1231, 1231, 1236, 1236]}, "(ζ, ζ, 0)": {"ζ = 0": [0, 0, 0, 42, 42, 44, 44, 44, 47, 47, 49, 53, 60, 60, 60, 64, 66, 66, 67, 69, 69, 78, 78, 78, 79, 79, 79, 81, 81, 81, 81, 81, "…", 1191, 1191, 1205, 1205, 1205, 1215, 1215, 1230, 1239, 1239, 1239], "ζ = 1/4*": [34, 35, 42, 42, 44, 44, 44, 46, 48, 49, 56, 57, 58, 62, 63, "…", 1225, 1228, 1230, 1235, 1237], "ζ = 1/2": [42, 42, 42, 42, 44, 44, 46, 46, 51, 51, 53, 53, 61, 61, 62, 62, 64, 64, 67, 67, 74, 74, 75, 75, 79, 79, 80, 80, 81, 81, "…", 1198, 1198, 1209, 1209, 1216, 1216, 1228, 1228, 1229, 1229]}, "(ζ, ζ, ζ)": {"ζ = 0": [0, 0, 0, 42, 42, 44, 44, 44, 47, 47, 49, 53, 60, 60, 60, 64, 66, 66, 67, 69, 69, 78, 78, 78, 79, 79, 79, 81, 81, 81, 81, 81, "…", 1191, 1191, 1205, 1205, 1205, 1215, 1215, 1230, 1239, 1239, 1239], "ζ = 1/4*": [39, 40, 42, 42, 44, 44, 45, 46, 51, 53, 55, 56, 60, 63, 63, 64, "…", 1212, 1225, 1225, 1225, 1234, 1235], "ζ = 1/2": [43, 43, 43, 43, 45, 45, 45, 45, 60, 60, 60, 60, 62, 62, 62, 62, 68, 68, 68, 68, 69, 69, 69, 69, 80, 80, 80, 80, 82, 82, 82, 82, 86, 86, 86, 86, 123, 123, 123, 123, 130, 130, 130, 130, 175, 175, 175, 175, 205, 205, 205, 205, 223, 223, 223, 223, 239, 239, 239, 239, "…", 1147, 1147, 1147, 1147, 1174, 1174, 1174, 1174, 1204, 1204, 1204, 1204, 1206, 1206, 1206, 1206, 1224, 1224, 1224, 1224]}}, "density_of_states": {"bin_width_cm-1": 100, "percent_of_modes": [15, 7, 8, 12, 11, 9, 2, 7, 10, 6, 5, 6, 4]}, "mean_frequency_cm-1": 544, "mean_frequency_by_element_cm-1": {"Cs": 70, "P": 580, "N": 654}, "debye_temperature_of_the_mean_frequency_K": 1043, "widest_gap_cm-1": 55, "branch_groups": [{"branches": 36, "range_cm-1": [0, 86], "kinetic_energy_percent": {"Cs": 94}}, {"branches": 96, "range_cm-1": [103, 529], "kinetic_energy_percent": {"N": 61, "P": 37}}, {"branches": 44, "range_cm-1": [535, 830], "kinetic_energy_percent": {"N": 55, "P": 45}}, {"branches": 12, "range_cm-1": [845, 880], "kinetic_energy_percent": {"P": 54, "N": 46}}, {"branches": 4, "range_cm-1": [890, 895], "kinetic_energy_percent": {"N": 88, "P": 12}}, {"branches": 12, "range_cm-1": [914, 939], "kinetic_energy_percent": {"N": 86, "P": 14}}, {"branches": 12, "range_cm-1": [994, 1066], "kinetic_energy_percent": {"N": 76, "P": 24}}, {"branches": 24, "range_cm-1": [1087, 1240], "kinetic_energy_percent": {"N": 81, "P": 19}}], "zero_point_energy_meV_per_atom": 101.2, "vibrational_free_energy_meV_per_atom": {"50 K": 101, "100 K": 99, "200 K": 90, "298 K": 76, "600 K": 4, "1000 K": -141}, "vibrational_entropy_J_per_K_mol_atoms": {"50 K": 2.2, "100 K": 5.4, "200 K": 11.2, "298 K": 16.3, "600 K": 29.0, "1000 K": 40.3}, "isochoric_heat_capacity_J_per_K_mol_atoms": {"50 K": 3.3, "100 K": 6.1, "200 K": 11.1, "298 K": 14.9, "600 K": 20.9, "1000 K": 23.3}, "isochoric_specific_heat_at_298_K_J_per_g_K": 0.403, "mean_on_site_force_constant_N_per_m": {"Cs": 44, "P": 774, "N": 446}, "rms_displacement_along_one_axis_at_298_K_Å": {"Cs": 0.121, "P": 0.06, "N": 0.076}, "rms_displacement_along_one_axis_at_0_K_Å": {"Cs": 0.045, "P": 0.038, "N": 0.052}}, "structure": {"cell": {"a": 10.682}, "sites": [["Cs", "4a", 0.375, 0.375, 0.375], ["Cs", "8c", 0.7711, 0.7711, 0.7711], ["P", "24e", 0.0424, 0.4503, 0.1815], ["N", "8c", 0.1932, 0.1932, 0.1932], ["N", "12d", 0.125, 0.1829, 0.4329], ["N", "24e", 0.0076, 0.3354, 0.2744]], "relaxed_in": "r²SCAN", "starting_structure": "a calculated one from the Materials Project"}, "ground_state": {"method": "r²SCAN", "program": "dft", "energy_above_hull_meV_per_atom": 0, "magnetic_order": "none"}, "notes_on_the_results": {"notes": ["The optical frequencies at Γ are without the shift of the longitudinal modes, which takes none above the highest.", "The zone's boundary is listed only where a wave doubles the cell. The softest mode there has 93% of its kinetic energy on Cs, and moves the atoms mostly across the wavevector. Cs moves furthest."]}, "run_times": {"this_property": ["r²SCAN single point, 94 runs: from 21 s (80 atoms, 16 k-points) to 1.8 min (160 atoms, 2×2×2 k-mesh) on 16 vCPUs (AMD EPYC), summing to 97 min.", "r²SCAN DFPT permittivity and Born charges with their ground state (80 atoms, 3×3×3 k-mesh, further k-points of its own for the field's response): 65 s on 16 vCPUs (AMD EPYC).", "phonopy, phonon spectrum and thermal properties from given force constants (80 atoms): 11 s on 4 vCPUs (AMD EPYC).", "phonopy, phonon density of states from given force constants (80 atoms): 4 s on 4 vCPUs (AMD EPYC).", "phonopy, phonon dispersion from given force constants (80 atoms): 5 s on 4 vCPUs (AMD EPYC).", "Together these used 26 vCPU-hours."]}}